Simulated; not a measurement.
{"series": "on Si(100)-(2×1), with one H on each dimer atom: NbL₅ binds at Si–H and loses L as HL", "what_changes": "the ligand L", "about": "These values are gathered from the members' own records, and the series may have further members that aren't given here. A pair of members is compared in the methods that have both. The methods disagree on it if two put it in opposite orders, each by more than any stated margin, and it's otherwise too close to tell if one is within that margin. Signs are counted likewise. A percentage is null where the mean size is within the margin. Agreement between methods doesn't show that they're right.", "quantities": [{"quantity": "the barrier from the lowest earlier minimum on the surface to the saddle, in eV", "methods_and_checks": ["Plane-wave PAW DFT on slabs in VASP 6.6.1, with no zero-point terms. A learned potential proposed the structures, r²SCAN+rVV10 converged them, and any other method is a single point on those. This sort of step hasn't been checked against measurements. Where 17 of our saddles' energies from the gas were set against experiments, mostly for small molecules on silicon and metals, r²SCAN+rVV10 was off by 0.38 eV on average (70% of their mean size), and too low in 16. On the same structures the error was 0.30 eV (55%) in rev-vdW-DF2, 0.28 eV (51%) in RPBE. These checks, and any counts of repeated searches, are from calculations in our DFT code, another code. On our DFT code's structures for 81 cases, VASP's barriers and energies differed from that code's by a mean 0.016 eV in r²SCAN+rVV10 (1.4% of their mean size), by 0.009 eV or less in HSE06-D3(BJ) and RPBE (under 1%), and by 0.031 eV in rev-vdW-DF2 (3%). In the 38 quickest of 64 cases that were repeated whole, r²SCAN+rVV10's values differed by a median 0.013 eV (1%). But three of those searches ended with another path or site, and had values up to fourfold, or 1.5 eV, apart. RPBE has no dispersion term, so can put a state that dispersion binds, as it does a large adsorbed molecule, far too high. The methods' agreement is therefore also counted without it. A value “on a cluster” is a hybrid's on the slab, corrected to the named method on a cluster that is cut from it, and so isn't independent of that hybrid's."], "members": [{"member": "Cl", "r²SCAN+rVV10": 1.15, "HSE06-D3(BJ)": 1.07, "rev-vdW-DF2": 1.09, "RPBE": 1.41, "ωB97M-V on a cluster": 1.23}, {"member": "F (monomer)", "r²SCAN+rVV10": 1.56, "CCSD(T) on a cluster": 1.81, "HSE06-D3(BJ)": 1.57, "rev-vdW-DF2": 1.5, "RPBE": 1.58, "ωB97M-V on a cluster": 1.81}, {"member": "OEt (monomer)", "note": "Its own record lists a doubt.", "r²SCAN+rVV10": 0.95, "HSE06-D3(BJ)": 0.93, "rev-vdW-DF2": 0.91, "RPBE": 1.0, "ωB97M-V on a cluster": 1.15}], "agreement": {"margin": 0.03, "all methods but RPBE and ωB97M-V on a cluster and CCSD(T) on a cluster": {"on_each_member's_sign": {"agree": 3, "disagree": 0}, "on_each_pair's_order": {"agree": 3, "disagree": 0}}, "all methods": {"on_each_member's_sign": {"agree": 3, "disagree": 0}, "on_each_pair's_order": {"agree": 3, "disagree": 0}}, "HSE06-D3(BJ) against r²SCAN+rVV10": {"on_each_member's_sign": {"agree": 3, "disagree": 0}, "on_each_pair's_order": {"agree": 3, "disagree": 0}, "mean_difference": -0.03, "mean_absolute_difference_as_percent_of_the_mean_size": 3.0, "mean_absolute_difference_in_changes_between_members_as_percent_of_their_mean_size": 14.8}, "rev-vdW-DF2 against r²SCAN+rVV10": {"on_each_member's_sign": {"agree": 3, "disagree": 0}, "on_each_pair's_order": {"agree": 3, "disagree": 0}, "mean_difference": -0.0533, "mean_absolute_difference_as_percent_of_the_mean_size": 4.4, "mean_absolute_difference_in_changes_between_members_as_percent_of_their_mean_size": 3.3}, "RPBE against r²SCAN+rVV10": {"on_each_member's_sign": {"agree": 3, "disagree": 0}, "on_each_pair's_order": {"agree": 3, "disagree": 0}, "mean_difference": 0.11, "mean_absolute_difference_as_percent_of_the_mean_size": 9.0, "mean_absolute_difference_in_changes_between_members_as_percent_of_their_mean_size": 39.3}, "ωB97M-V on a cluster against r²SCAN+rVV10": {"on_each_member's_sign": {"agree": 3, "disagree": 0}, "on_each_pair's_order": {"agree": 3, "disagree": 0}, "mean_difference": 0.177, "mean_absolute_difference_as_percent_of_the_mean_size": 14.5, "mean_absolute_difference_in_changes_between_members_as_percent_of_their_mean_size": 27.9}}}, {"quantity": "the largest rise on the whole way from the reactants to the products, any desorption included, in eV", "methods_and_checks": ["Plane-wave PAW DFT on slabs in VASP 6.6.1, with no zero-point terms. A learned potential proposed the structures, r²SCAN+rVV10 converged them, and any other method is a single point on those. This sort of step hasn't been checked against measurements. Where 17 of our saddles' energies from the gas were set against experiments, mostly for small molecules on silicon and metals, r²SCAN+rVV10 was off by 0.38 eV on average (70% of their mean size), and too low in 16. On the same structures the error was 0.30 eV (55%) in rev-vdW-DF2, 0.28 eV (51%) in RPBE. These checks, and any counts of repeated searches, are from calculations in our DFT code, another code. On our DFT code's structures for 81 cases, VASP's barriers and energies differed from that code's by a mean 0.016 eV in r²SCAN+rVV10 (1.4% of their mean size), by 0.009 eV or less in HSE06-D3(BJ) and RPBE (under 1%), and by 0.031 eV in rev-vdW-DF2 (3%). In the 38 quickest of 64 cases that were repeated whole, r²SCAN+rVV10's values differed by a median 0.013 eV (1%). But three of those searches ended with another path or site, and had values up to fourfold, or 1.5 eV, apart. RPBE has no dispersion term, so can put a state that dispersion binds, as it does a large adsorbed molecule, far too high. The methods' agreement is therefore also counted without it. A value “on a cluster” is a hybrid's on the slab, corrected to the named method on a cluster that is cut from it, and so isn't independent of that hybrid's."], "members": [{"member": "Cl", "r²SCAN+rVV10": 1.15, "HSE06-D3(BJ)": 1.07, "rev-vdW-DF2": 1.09, "RPBE": 1.83, "ωB97M-V on a cluster": 1.23}, {"member": "F (monomer)", "r²SCAN+rVV10": 1.6, "CCSD(T) on a cluster": 1.81, "HSE06-D3(BJ)": 1.57, "rev-vdW-DF2": 1.5, "RPBE": 1.9, "ωB97M-V on a cluster": 1.81}, {"member": "OEt (monomer)", "note": "Its own record lists a doubt.", "r²SCAN+rVV10": 1.2, "HSE06-D3(BJ)": 0.97, "rev-vdW-DF2": 1.1, "RPBE": 1.99, "ωB97M-V on a cluster": 1.15}], "agreement": {"margin": 0.03, "all methods but RPBE and ωB97M-V on a cluster and CCSD(T) on a cluster": {"on_each_member's_sign": {"agree": 3, "disagree": 0}, "on_each_pair's_order": {"agree": 2, "disagree": 1}}, "all methods": {"on_each_member's_sign": {"agree": 3, "disagree": 0}, "on_each_pair's_order": {"agree": 1, "disagree": 2}}, "HSE06-D3(BJ) against r²SCAN+rVV10": {"on_each_member's_sign": {"agree": 3, "disagree": 0}, "on_each_pair's_order": {"agree": 2, "disagree": 1}, "mean_difference": -0.113, "mean_absolute_difference_as_percent_of_the_mean_size": 8.6, "mean_absolute_difference_in_changes_between_members_as_percent_of_their_mean_size": 44.4}, "rev-vdW-DF2 against r²SCAN+rVV10": {"on_each_member's_sign": {"agree": 3, "disagree": 0}, "on_each_pair's_order": {"agree": 2, "disagree": 0, "too_close_to_tell": 1}, "mean_difference": -0.0867, "mean_absolute_difference_as_percent_of_the_mean_size": 6.6, "mean_absolute_difference_in_changes_between_members_as_percent_of_their_mean_size": 8.9}, "RPBE against r²SCAN+rVV10": {"on_each_member's_sign": {"agree": 3, "disagree": 0}, "on_each_pair's_order": {"agree": 2, "disagree": 1}, "mean_difference": 0.59, "mean_absolute_difference_as_percent_of_the_mean_size": 44.8, "mean_absolute_difference_in_changes_between_members_as_percent_of_their_mean_size": 108.9}, "ωB97M-V on a cluster against r²SCAN+rVV10": {"on_each_member's_sign": {"agree": 3, "disagree": 0}, "on_each_pair's_order": {"agree": 2, "disagree": 1}, "mean_difference": 0.08, "mean_absolute_difference_as_percent_of_the_mean_size": 8.6, "mean_absolute_difference_in_changes_between_members_as_percent_of_their_mean_size": 57.8}}}, {"quantity": "the saddle's energy from the gas, in eV", "methods_and_checks": ["Plane-wave PAW DFT on slabs in VASP 6.6.1, with no zero-point terms. A learned potential proposed the structures, r²SCAN+rVV10 converged them, and any other method is a single point on those. This sort of step hasn't been checked against measurements. Where 17 of our saddles' energies from the gas were set against experiments, mostly for small molecules on silicon and metals, r²SCAN+rVV10 was off by 0.38 eV on average (70% of their mean size), and too low in 16. On the same structures the error was 0.30 eV (55%) in rev-vdW-DF2, 0.28 eV (51%) in RPBE. These checks, and any counts of repeated searches, are from calculations in our DFT code, another code. On our DFT code's structures for 81 cases, VASP's barriers and energies differed from that code's by a mean 0.016 eV in r²SCAN+rVV10 (1.4% of their mean size), by 0.009 eV or less in HSE06-D3(BJ) and RPBE (under 1%), and by 0.031 eV in rev-vdW-DF2 (3%). In the 38 quickest of 64 cases that were repeated whole, r²SCAN+rVV10's values differed by a median 0.013 eV (1%). But three of those searches ended with another path or site, and had values up to fourfold, or 1.5 eV, apart. RPBE has no dispersion term, so can put a state that dispersion binds, as it does a large adsorbed molecule, far too high. The methods' agreement is therefore also counted without it. A value “on a cluster” is a hybrid's on the slab, corrected to the named method on a cluster that is cut from it, and so isn't independent of that hybrid's."], "members": [{"member": "Cl", "r²SCAN+rVV10": 0.4, "HSE06-D3(BJ)": 0.1, "rev-vdW-DF2": 0.33, "RPBE": 1.83, "ωB97M-V on a cluster": 0.32}, {"member": "F (monomer)", "r²SCAN+rVV10": 1.01, "CCSD(T) on a cluster": 1.2, "HSE06-D3(BJ)": 1.0, "rev-vdW-DF2": 1.04, "RPBE": 1.9, "ωB97M-V on a cluster": 1.23}, {"member": "OEt (monomer)", "note": "Its own record lists a doubt.", "r²SCAN+rVV10": 0.16, "HSE06-D3(BJ)": 0.01, "rev-vdW-DF2": 0.15, "RPBE": 1.99, "ωB97M-V on a cluster": 0.26}], "agreement": {"margin": 0.03, "all methods but RPBE and ωB97M-V on a cluster and CCSD(T) on a cluster": {"on_each_member's_sign": {"agree": 2, "disagree": 0, "too_close_to_tell": 1}, "on_each_pair's_order": {"agree": 3, "disagree": 0}}, "all methods": {"on_each_member's_sign": {"agree": 2, "disagree": 0, "too_close_to_tell": 1}, "on_each_pair's_order": {"agree": 1, "disagree": 2}}, "HSE06-D3(BJ) against r²SCAN+rVV10": {"on_each_member's_sign": {"agree": 2, "disagree": 0, "too_close_to_tell": 1}, "on_each_pair's_order": {"agree": 3, "disagree": 0}, "mean_difference": -0.153, "mean_absolute_difference_as_percent_of_the_mean_size": 29.3, "mean_absolute_difference_in_changes_between_members_as_percent_of_their_mean_size": 34.1}, "rev-vdW-DF2 against r²SCAN+rVV10": {"on_each_member's_sign": {"agree": 3, "disagree": 0}, "on_each_pair's_order": {"agree": 3, "disagree": 0}, "mean_difference": -0.0167, "mean_absolute_difference_as_percent_of_the_mean_size": 7.0, "mean_absolute_difference_in_changes_between_members_as_percent_of_their_mean_size": 11.8}, "RPBE against r²SCAN+rVV10": {"on_each_member's_sign": {"agree": 3, "disagree": 0}, "on_each_pair's_order": {"agree": 1, "disagree": 2}, "mean_difference": 1.38, "mean_absolute_difference_as_percent_of_the_mean_size": 264.3, "mean_absolute_difference_in_changes_between_members_as_percent_of_their_mean_size": 110.6}, "ωB97M-V on a cluster against r²SCAN+rVV10": {"on_each_member's_sign": {"agree": 3, "disagree": 0}, "on_each_pair's_order": {"agree": 3, "disagree": 0}, "mean_difference": 0.08, "mean_absolute_difference_as_percent_of_the_mean_size": 25.5, "mean_absolute_difference_in_changes_between_members_as_percent_of_their_mean_size": 35.3}}}, {"quantity": "the adsorption energy, in eV", "methods_and_checks": ["Plane-wave PAW DFT on slabs in VASP 6.6.1, with no zero-point terms. A learned potential proposed the structures, r²SCAN+rVV10 converged them, and any other method is a single point on those. This sort of step hasn't been checked against measurements. Where 17 of our saddles' energies from the gas were set against experiments, mostly for small molecules on silicon and metals, r²SCAN+rVV10 was off by 0.38 eV on average (70% of their mean size), and too low in 16. On the same structures the error was 0.30 eV (55%) in rev-vdW-DF2, 0.28 eV (51%) in RPBE. These checks, and any counts of repeated searches, are from calculations in our DFT code, another code. On our DFT code's structures for 81 cases, VASP's barriers and energies differed from that code's by a mean 0.016 eV in r²SCAN+rVV10 (1.4% of their mean size), by 0.009 eV or less in HSE06-D3(BJ) and RPBE (under 1%), and by 0.031 eV in rev-vdW-DF2 (3%). In the 38 quickest of 64 cases that were repeated whole, r²SCAN+rVV10's values differed by a median 0.013 eV (1%). But three of those searches ended with another path or site, and had values up to fourfold, or 1.5 eV, apart. RPBE has no dispersion term, so can put a state that dispersion binds, as it does a large adsorbed molecule, far too high. The methods' agreement is therefore also counted without it. A value “on a cluster” is a hybrid's on the slab, corrected to the named method on a cluster that is cut from it, and so isn't independent of that hybrid's."], "members": [{"member": "Cl", "r²SCAN+rVV10": -0.75, "HSE06-D3(BJ)": -0.97, "rev-vdW-DF2": -0.76, "RPBE": 0.42, "ωB97M-V on a cluster": -0.91}, {"member": "F (monomer)", "r²SCAN+rVV10": -0.54, "CCSD(T) on a cluster": -0.61, "HSE06-D3(BJ)": -0.57, "rev-vdW-DF2": -0.46, "RPBE": 0.31, "ωB97M-V on a cluster": -0.58}, {"member": "OEt (monomer)", "note": "Its own record lists a doubt.", "r²SCAN+rVV10": -0.79, "HSE06-D3(BJ)": -0.92, "rev-vdW-DF2": -0.76, "RPBE": 0.99, "ωB97M-V on a cluster": -0.89}], "agreement": {"margin": 0.03, "all methods but RPBE and ωB97M-V on a cluster and CCSD(T) on a cluster": {"on_each_member's_sign": {"agree": 3, "disagree": 0}, "on_each_pair's_order": {"agree": 2, "disagree": 1}}, "all methods": {"on_each_member's_sign": {"agree": 0, "disagree": 3}, "on_each_pair's_order": {"agree": 0, "disagree": 3}}, "HSE06-D3(BJ) against r²SCAN+rVV10": {"on_each_member's_sign": {"agree": 3, "disagree": 0}, "on_each_pair's_order": {"agree": 2, "disagree": 1}, "mean_difference": -0.127, "mean_absolute_difference_as_percent_of_the_mean_size": 18.3, "mean_absolute_difference_in_changes_between_members_as_percent_of_their_mean_size": 76.0}, "rev-vdW-DF2 against r²SCAN+rVV10": {"on_each_member's_sign": {"agree": 3, "disagree": 0}, "on_each_pair's_order": {"agree": 2, "disagree": 0, "too_close_to_tell": 1}, "mean_difference": 0.0333, "mean_absolute_difference_as_percent_of_the_mean_size": 5.8, "mean_absolute_difference_in_changes_between_members_as_percent_of_their_mean_size": 36.0}, "RPBE against r²SCAN+rVV10": {"on_each_member's_sign": {"agree": 0, "disagree": 3}, "on_each_pair's_order": {"agree": 0, "disagree": 3}, "mean_difference": 1.27, "mean_absolute_difference_as_percent_of_the_mean_size": 182.7, "mean_absolute_difference_in_changes_between_members_as_percent_of_their_mean_size": 372.0}, "ωB97M-V on a cluster against r²SCAN+rVV10": {"on_each_member's_sign": {"agree": 3, "disagree": 0}, "on_each_pair's_order": {"agree": 2, "disagree": 0, "too_close_to_tell": 1}, "mean_difference": -0.1, "mean_absolute_difference_as_percent_of_the_mean_size": 14.4, "mean_absolute_difference_in_changes_between_members_as_percent_of_their_mean_size": 48.0}}}, {"quantity": "the reaction energy, in eV", "methods_and_checks": ["Plane-wave PAW DFT on slabs in VASP 6.6.1, with no zero-point terms. A learned potential proposed the structures, r²SCAN+rVV10 converged them, and any other method is a single point on those. This sort of step hasn't been checked against measurements. Where 17 of our saddles' energies from the gas were set against experiments, mostly for small molecules on silicon and metals, r²SCAN+rVV10 was off by 0.38 eV on average (70% of their mean size), and too low in 16. On the same structures the error was 0.30 eV (55%) in rev-vdW-DF2, 0.28 eV (51%) in RPBE. These checks, and any counts of repeated searches, are from calculations in our DFT code, another code. On our DFT code's structures for 81 cases, VASP's barriers and energies differed from that code's by a mean 0.016 eV in r²SCAN+rVV10 (1.4% of their mean size), by 0.009 eV or less in HSE06-D3(BJ) and RPBE (under 1%), and by 0.031 eV in rev-vdW-DF2 (3%). In the 38 quickest of 64 cases that were repeated whole, r²SCAN+rVV10's values differed by a median 0.013 eV (1%). But three of those searches ended with another path or site, and had values up to fourfold, or 1.5 eV, apart. RPBE has no dispersion term, so can put a state that dispersion binds, as it does a large adsorbed molecule, far too high. The methods' agreement is therefore also counted without it. A value “on a cluster” is a hybrid's on the slab, corrected to the named method on a cluster that is cut from it, and so isn't independent of that hybrid's."], "members": [{"member": "Cl", "r²SCAN+rVV10": 0.36, "HSE06-D3(BJ)": -0.07, "rev-vdW-DF2": 0.29, "RPBE": 1.19, "ωB97M-V on a cluster": -0.02}, {"member": "F (monomer)", "r²SCAN+rVV10": 1.06, "CCSD(T) on a cluster": 0.82, "HSE06-D3(BJ)": 0.76, "rev-vdW-DF2": 1.0, "RPBE": 1.43, "ωB97M-V on a cluster": 0.93}, {"member": "OEt (monomer)", "note": "Its own record lists a doubt.", "r²SCAN+rVV10": 0.41, "HSE06-D3(BJ)": 0.05, "rev-vdW-DF2": 0.34, "RPBE": 1.39, "ωB97M-V on a cluster": 0.26}], "agreement": {"margin": 0.03, "all methods but RPBE and ωB97M-V on a cluster and CCSD(T) on a cluster": {"on_each_member's_sign": {"agree": 2, "disagree": 1}, "on_each_pair's_order": {"agree": 3, "disagree": 0}}, "all methods": {"on_each_member's_sign": {"agree": 2, "disagree": 1}, "on_each_pair's_order": {"agree": 3, "disagree": 0}}, "HSE06-D3(BJ) against r²SCAN+rVV10": {"on_each_member's_sign": {"agree": 2, "disagree": 1}, "on_each_pair's_order": {"agree": 3, "disagree": 0}, "mean_difference": -0.363, "mean_absolute_difference_as_percent_of_the_mean_size": 59.6, "mean_absolute_difference_in_changes_between_members_as_percent_of_their_mean_size": 18.6}, "rev-vdW-DF2 against r²SCAN+rVV10": {"on_each_member's_sign": {"agree": 3, "disagree": 0}, "on_each_pair's_order": {"agree": 3, "disagree": 0}, "mean_difference": -0.0667, "mean_absolute_difference_as_percent_of_the_mean_size": 10.9, "mean_absolute_difference_in_changes_between_members_as_percent_of_their_mean_size": 1.4}, "RPBE against r²SCAN+rVV10": {"on_each_member's_sign": {"agree": 3, "disagree": 0}, "on_each_pair's_order": {"agree": 3, "disagree": 0}, "mean_difference": 0.727, "mean_absolute_difference_as_percent_of_the_mean_size": 119.1, "mean_absolute_difference_in_changes_between_members_as_percent_of_their_mean_size": 87.1}, "ωB97M-V on a cluster against r²SCAN+rVV10": {"on_each_member's_sign": {"agree": 2, "disagree": 0, "too_close_to_tell": 1}, "on_each_pair's_order": {"agree": 3, "disagree": 0}, "mean_difference": -0.22, "mean_absolute_difference_as_percent_of_the_mean_size": 36.1, "mean_absolute_difference_in_changes_between_members_as_percent_of_their_mean_size": 35.7}}}]}